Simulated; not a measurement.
{"formula": "Lu(OH)Se", "space_group": "P2_1/m", "property": "relaxed structure and formation energy", "method": {"name": "r²SCAN", "program": "dft", "known_error": "On compounds other than oxides and halides in our tests, it missed measured formation enthalpies by 0.06 eV per atom and volumes by 1.6% on average. Its competing phases and elements may have used any of our builds. Put on one zero, their energies agreed within 0.13 meV per atom in nine of ten, but about one magnetic run in fifty ended in another state."}, "notes": ["A learned potential took the relaxation's first steps, and DFT finished it. No distortion of lower symmetry was looked for, except any that an order of spins or orbitals brings, so the crystal may be unstable against one.", "The hull is built from a list of measured and predicted phases of these elements, in the same method. Most of those were relaxed by a learned potential and then loosely by DFT, which in a few left the potential's cell as it was.", "The formation energy leaves out zero-point energy, which matters with so much hydrogen.", "Our list of phases has no other structure of this formula, so none was compared.", "The gap in r²SCAN is typically 20 to 30% too narrow, by our tests."], "values": {"formation_energy_eV_per_atom": -2.117, "energy_above_hull_meV_per_atom": 0, "cohesive_energy_eV_per_atom": 5.13, "band_gap_eV": 2.59, "gap_is_direct": false, "least_direct_gap_eV": 3.24, "density_g_per_cm3": 7.1, "volume_Å3_per_atom": 15.85, "magnetic_order": "none", "dimensions_of_bonding": 3, "is_polar": false, "nearest_neighbours_Å": {"O–H": 0.97, "Lu–O": 2.3, "H–Se": 2.74}, "neighbours": {"Lu": "3 O at 2.30 Å and 4 Se (1 at 2.80, 1 at 2.87 and 2 at 2.89 Å)", "O": "1 H at 0.97 Å and 3 Lu at 2.30 Å", "H": "1 O at 0.97 Å, facing 2 Se at 2.74 Å (O–H···Se 120°)", "Se": "2 H at 2.74 Å (bonded to other atoms) and 4 Lu (1 at 2.80, 1 at 2.87 and 2 at 2.89 Å)"}, "shortest_distances_of_other_pairs_Å": {"Lu–Lu": 3.77}, "lowest_mixture_of_other_formulas": [{"formula": "Lu2O2Se", "space_group": "P6_3/mmc", "share_of_atoms": 0.625, "formation_energy_eV_per_atom": -3.354, "structure_is_from": "our own calculations"}, {"formula": "H2Se", "space_group": "Pbcm", "share_of_atoms": 0.375, "formation_energy_eV_per_atom": -0.017, "structure_is_by_analogy": true}], "energy_above_that_mixture_meV_per_atom": -14}, "structure": {"cell": {"a": 5.596, "b": 3.924, "c": 6.328, "beta": 114.18}, "sites": [["Lu", "2e", 0.1454, 0.25, 0.2781], ["O", "2e", 0.8327, 0.25, 0.9041], ["H", "2e", 0.6544, 0.25, 0.8935], ["Se", "2e", 0.6866, 0.25, 0.3541]], "relaxed_in": "r²SCAN", "before_relaxation": {"source": "a calculated one, made by putting other elements into a structure from the Materials Project or the Crystallography Open Database and relaxing it with the learned potential PET-OMat", "space_group": "P2_1/m", "cell": {"a": 5.597, "b": 3.914, "c": 6.422, "beta": 114.62}, "sites": [["Lu", "2e", 0.1426, 0.25, 0.2741], ["O", "2e", 0.8299, 0.25, 0.9061], ["H", "2e", 0.6451, 0.25, 0.8849], ["Se", "2e", 0.6901, 0.25, 0.3621]]}}, "notes_on_the_results": {"notes": ["Through its 3 O and 4 Se, Lu shares edges with 8 Lu, and corners with 2 Lu.", "The formation energy is relative to hcp Lu (ferromagnetic in r²SCAN, unlike the real metal; the moments lower that metal by about 25 meV per Lu atom), O₂ molecules, H₂ molecules and trigonal Se.", "The relaxed crystal is itself among the listed phases, one from our own calculations.", "No moments survive from a start with parallel spins.", "The band gap is indirect, from the zone-boundary point k = (0, 0, 0.5) to a point near k = (0.05, 0.35, −0.03). The least direct gap lies at Γ. Here k is in the reciprocal axes of the conventional cell."]}, "run_times": {"relaxation_and_ground_state": ["The learned potential PET-MAD, first guess at the structure, which DFT may not use (8 atoms): 9 s on 4 vCPUs (AMD EPYC).", "r²SCAN single point, 2 runs (8 atoms): 12 s (72 k-points, spin-polarised) and 25 s (300 k-points) on 4 vCPUs (Intel Xeon).", "r²SCAN relaxation (8 atoms, 72 k-points, 6 steps): 15 s on 4 vCPUs (Intel Xeon).", "r²SCAN single point with band energies, 2 runs (8 atoms, 72 k-points): 8 s (bands at 153 k-points) and 14 s (bands at 31 k-points) on 4 vCPUs.", "Together these used 5.5 vCPU-minutes."]}}